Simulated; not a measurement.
{"material": "amorphous Si₄₆S₄₀Te₁₄", "nominal_atomic_percent": {"S": 40.0, "Si": 46.0, "Te": 14.0}, "how_its_cells_were_made": "A learned potential (a NEP) cooled 6 melts of about 100 atoms (starting temperature 1200 K) at 0.7 K/ps, under 0.3 GPa, and another, PET-MAD, annealed them. VASP, in r²SCAN+rVV10 without spin, then relaxed each glass's atoms and volume at 0 K. The melts were cooled under a load, which was chosen to bring six trial glasses near their measured densities. So fast a quench leaves more disorder than a real glass has, and the composition may really crystallise or unmix.", "cell": "Number 6 of 6. One cell's values scatter about the glass's.", "atoms_in_the_cell": {"S": 40, "Si": 46, "Te": 14}, "structure": {"method": "A learned potential's quench, last relaxed in r²SCAN+rVV10 by our DFT code.", "cubic_cell_side_angstrom": 14.33, "positions_angstrom": {"S": [[13.73, 11.61, 7.77], [13.89, 5.62, 4.34], [5.54, 0.98, 0.84], [0.64, 8.65, 5.4], [4.46, 11.35, 10.15], [12.1, 10.39, 4.99], [11.7, 13.74, 6.53], [3.53, 9.76, 3.82], [0.46, 0.04, 2.85], [0.36, 11.06, 2.73], [11.51, 13.45, 3.22], [9.6, 2.02, 3.96], [12.69, 2.32, 4.42], [6.97, 3.14, 11.04], [3.32, 2.42, 9.17], [2.32, 7.02, 2.71], [2.08, 12.52, 5.49], [13.79, 7.62, 12.41], [5.06, 14.17, 8.19], [7.31, 12.21, 11.46], [7.73, 3.87, 0.69], [3.25, 1.31, 5.77], [9.7, 0.62, 0.75], [4.51, 11.87, 13.59], [7.5, 9.94, 8.9], [11.36, 12.84, 10.05], [9.16, 0.91, 11.36], [11.36, 5.73, 10.98], [5.44, 11.78, 5.44], [7.88, 1.44, 6.89], [6.19, 8.99, 12.09], [3.78, 12.76, 2.35], [11.45, 2.57, 7.65], [4.73, 0.33, 11.69], [1.72, 3.2, 3.39], [7.38, 10.6, 0.78], [13.08, 8.34, 2.21], [0.41, 1.21, 6.86], [4.47, 8.71, 0.56], [9.16, 4.32, 9.0]], "Si": [[9.23, 3.08, 10.81], [6.38, 10.49, 10.6], [7.08, 8.0, 8.0], [12.71, 1.45, 6.36], [4.28, 4.4, 1.32], [5.22, 12.59, 11.72], [5.91, 2.54, 3.91], [6.89, 5.78, 0.06], [5.58, 9.87, 4.41], [14.04, 2.59, 10.29], [6.19, 8.07, 5.79], [5.93, 7.46, 1.6], [13.77, 9.51, 3.87], [12.74, 13.36, 8.53], [7.06, 4.18, 9.21], [8.36, 7.53, 5.13], [6.46, 3.05, 7.23], [11.62, 1.57, 0.72], [12.77, 0.79, 2.87], [9.68, 0.22, 2.85], [13.36, 5.67, 11.68], [1.35, 6.78, 4.6], [3.78, 0.43, 9.77], [6.34, 4.36, 5.29], [5.69, 10.1, 13.88], [7.01, 9.34, 2.52], [4.35, 6.2, 2.86], [10.12, 4.6, 12.4], [0.59, 5.33, 0.66], [4.78, 0.33, 2.82], [11.17, 0.5, 10.9], [0.07, 2.23, 12.6], [4.9, 6.17, 5.17], [11.45, 3.81, 14.26], [13.08, 12.11, 5.78], [7.71, 1.3, 4.75], [13.43, 6.19, 2.34], [3.6, 2.07, 3.77], [4.49, 1.78, 7.42], [3.67, 11.83, 4.24], [2.09, 3.63, 1.34], [0.1, 0.69, 8.94], [13.57, 4.21, 13.47], [0.43, 12.64, 4.16], [6.04, 2.91, 1.64], [11.71, 2.53, 9.88]], "Te": [[0.61, 4.89, 9.82], [8.35, 5.26, 4.1], [8.76, 6.66, 12.97], [11.14, 5.22, 1.99], [1.61, 7.05, 13.41], [5.77, 6.37, 9.43], [7.72, 13.31, 3.69], [1.67, 13.38, 10.0], [12.77, 0.25, 13.1], [9.47, 7.48, 7.39], [4.67, 5.24, 13.29], [2.75, 5.83, 6.45], [2.19, 1.77, 13.87], [9.34, 9.07, 3.4]]}}, "density": {"method": "The volume that VASP's r²SCAN+rVV10 gave after the learned potential's quench.", "known_error": "It was about 4% under the measured density in 32 chalcogenide glasses and films.", "g_per_cm3": 2.46}, "thermal_conductivity": {"method": "Calculated by the harmonic theory of Allen and Feldman, in r²SCAN+rVV10 without spin, by our plane-wave PAW DFT code. That relaxed the cell's atoms again at its volume, to 0.003 eV/Å, and found its force constants by perturbation theory, at 300 eV and Γ. They were interpolated to 4×4×4 wavevectors, with the long-ranged forces of the Born charges. A mode's diffusivity sums its couplings to the others by the heat flux, and we gave that sum's delta function a Gaussian's standard deviation of 0.75 meV, which is four spacings of the lower half of the modes. The modes have Bose–Einstein statistics, and the structure is frozen at every temperature. Anharmonicity, the long free paths of sound waves, any electrons' heat and a film's interfaces are left out.", "known_error": "It usually reads low, and it failed its check on changes. For about 35 chalcogenide glasses and films at room temperature, it gave a median of about 0.75 of the measured value, and 0.6 to 1.15 for eight in ten. Most bulk selenides read about 0.7, as did Ge₂Sb₂Te₅, the best-measured film, while one laboratory's films and two Te-rich glasses mostly read high. It followed the changes among bulk Ge–Ga–Se glasses, but among like tellurides it did worse than assuming none. Other temperatures are unchecked, and many such glasses soften or crystallise below 600 K.", "at_300_k_w_per_m_k": 0.204, "along_x_y_and_z_at_300_k_w_per_m_k": [0.187, 0.206, 0.218], "by_temperature_w_per_m_k": {"100 K": 0.149, "150 K": 0.174, "200 K": 0.189, "250 K": 0.198, "300 K": 0.204, "400 K": 0.21, "500 K": 0.214, "600 K": 0.216}}, "dielectric_response": {"method": "Perturbation theory in r²SCAN+rVV10 by our DFT code, on one shifted k-point, with the ions' part from the harmonic modes at Γ. One soft mode can dominate that part in a cell.", "known_error": "These weren't checked against measurements, and defect levels in a quenched cell's gap can inflate them. In 99 chalcogenide cells the electronic constant was a median 6% above that of a method in VASP, and the static one 9%.", "electronic_dielectric_constant": 5.41, "static_dielectric_constant": 7.18, "mean_born_charges_e": {"S": -1.52, "Si": 1.54, "Te": -0.73}}, "run_times": ["r²SCAN+rVV10 relaxation, perturbation theory with a field and Allen–Feldman sums in our DFT code (100 atoms): 545 s on 16 vCPUs (AMD EPYC)."]}